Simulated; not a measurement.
{"formula": "YCoRh2C", "space_group": "P4/mmm", "property": "plasma frequency and Fermi velocity", "method": {"name": "r²SCAN", "program": "The DFT code and BoltzTraP2 26.3.1", "known_error": "In our tests on 28 metals, its plasma frequencies missed the measured ones by 13% in the median and were mostly too high, most of all in the magnets Fe and FeSn, at 1.7 and 2.6 times the measured."}, "notes": ["BoltzTraP2 interpolated the bands from 2393 irreducible k-points. The sums over the Fermi surface are at 300 K, without spin–orbit coupling. The plasma frequency is Drude's, unscreened. All electrons are taken to have one mean free path λ, which isn't calculated. Correlations that make electrons heavier are left out.", "These are the figures of the magnetic order that is given, and can change much with that order.", "The remaining notes are on the crystal's structure and ground state.", "r²SCAN puts the magnetic metals Cr, Fe and Co too low in energy beside many of their compounds, so one that has been made can seem unstable, most of all where that element is among its competing phases.", "r²SCAN can give a metal moments that are too large, or that the real one lacks, and can choose the wrong order."], "values": {"plasma_frequency_eV": 1.66, "rms_fermi_velocity_1e5_m_per_s": 2.08, "resistivity_times_mean_free_path_1e-16_ohm_m2": 41.2, "lowest_plasma_frequency_eV": 1.54, "highest_plasma_frequency_eV": 1.72, "resistivity_times_mean_free_path_along_best_axis_1e-16_ohm_m2": 39.0, "resistivity_times_mean_free_path_along_worst_axis_1e-16_ohm_m2": 46.5}, "structure": {"cell": {"a": 4.179, "c": 3.885}, "sites": [["Y", "1a", 0, 0, 0], ["Co", "1c", 0.5, 0.5, 0], ["Rh", "2e", 0, 0.5, 0.5], ["C", "1d", 0.5, 0.5, 0.5]], "relaxed_in": "r²SCAN", "starting_structure": "a calculated one from the Alexandria database"}, "ground_state": {"method": "r²SCAN", "program": "dft", "energy_above_hull_meV_per_atom": 129, "magnetic_order": "antiferromagnetic"}, "notes_on_the_results": {"notes": ["The plasma frequency is 1.72 eV in the ab plane and 1.54 along c, with a root mean square of 1.66. On their own k-mesh, these sums have 0.33 states per eV and atom at the Fermi level.", "The resistivity times λ is 39.0 × 10⁻¹⁶ Ω m² in the ab plane and 46.5 along c, with a harmonic mean of 41.2."]}, "run_times": {"this_property": ["r²SCAN single point with band energies, 13 runs (10 atoms, 9×9×9 k-mesh, spin-polarised): from 14 s (bands at 468 k-points) to 96 s (bands at 598 k-points) on 16 vCPUs, summing to 8.2 min.", "BoltzTraP2, band interpolation and Boltzmann transport, 5 runs (10 atoms, 10 bands): from 6 s (349 irreducible k-points) to 55 s (2,393 irreducible k-points) on 4 vCPUs (AMD EPYC), summing to 87 s.", "Together these used 2.3 vCPU-hours."]}}